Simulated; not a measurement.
{"formula": "LuAu2", "space_group": "I4/mmm", "property": "relaxed structure and ground state", "method": {"name": "AM05", "program": "VASP 6.6.1", "in_general": "The crystal is relaxed with density functional theory in VASP, a plane-wave PAW code, using AM05, a GGA functional, with spin. DFT starts from a learned potential's guess (PET-MAD or PET-OMat) where that lies near the starting structure, and from the starting structure too where the guess goes far. A few collinear magnetic orders are tried wherever a moment survives, and the relaxation keeps the starting symmetry unless such an order lowers it. All this is at 0 K, for perfectly ordered crystals, without zero-point energy, spin–orbit coupling, a Hubbard U or long-range dispersion forces. VASP gives the energies, forces and stresses, and our own optimiser moves the atoms and the cell, with the stress corrected for the finite cutoff."}, "structure": {"cell": {"a": 3.614, "c": 8.858}, "sites": [["Lu", "2a", 0, 0, 0], ["Au", "4e", 0, 0, 0.3347]], "relaxed_in": "AM05", "starting_structure": "a calculated one from the Materials Project", "before_relaxation": {"space_group": "I4/mmm", "cell": {"a": 3.645, "c": 8.897}, "sites": [["Lu", "2a", 0, 0, 0], ["Au", "4e", 0, 0, 0.3361]]}}, "values": {"volume_Å3_per_atom": 19.29, "density_g_per_cm3": 16.33, "formation_energy_eV_per_atom": -0.842, "band_gap_eV": 0.0, "magnetic_order": "none"}, "notes_on_the_results": {"notes": ["Relaxed LuAu₂: space group I4/mmm, 3 atoms in the primitive cell, 19.29 Å³ per atom, 16.33 g/cm³", "Neighbours: Lu has 10 Au (8 at 2.95 and 2 at 2.96 Å) and 4 Lu at 3.61 Å. Au has 5 Au (1 at 2.93 and 4 at 2.96 Å) and 5 Lu (4 at 2.95 and 1 at 2.96 Å).", "Formation energy: −0.842 eV per atom, from hcp Lu (space group P6_3/mmc) and fcc Au (space group Fm-3m).", "Magnetism: no moments. No lower state came from starting with parallel spins.", "Band gap (AM05): none, so it is a metal. The density of states at the Fermi level, averaged over about 0.1 eV, is 0.32 per eV per atom."]}, "run_times": {"this_calculation": ["VASP, AM05 single point, 3 runs (3 atoms, light settings): from 16 s (400 k-points) to 24 s (400 k-points, spin-polarised) on 16 vCPUs, summing to 61 s.", "The learned potential PET-OMat, finite-difference Hessian to precondition DFT's relaxation, 2 runs (3 atoms): 7 to 10 s each on 4 vCPUs (AMD EPYC).", "VASP, AM05 relaxation, 2 runs (3 atoms, 3 steps): 64 s (400 k-points) and 2.0 min (1,944 k-points) on 16 vCPUs.", "VASP, AM05 single point with band energies (3 atoms, 864 k-points, bands at 184 k-points): 55 s on 16 vCPUs (AMD EPYC).", "Together these used 82 vCPU-minutes."]}}